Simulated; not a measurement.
{"formula": "C6H8N2O3S", "space_group": "P2_1/c", "property": "orbital make-up of the electronic states", "method": {"name": "r²SCAN+rVV10, with Löwdin's projections of the states", "program": "our DFT code", "known_error": "In our tests on 61 crystals, our DFT code and VASP agreed within 0.05 eV on a centre and 1 point on a share nine times in ten, but another choice of orbitals often changes a share by 10 to 60% of itself, and typically moves a centre by 0.1 eV, or by 0.3 for an early metal's d and 0.7 for a metal's p."}, "notes": ["Our DFT code projects the states on free atoms' orbitals, made orthogonal by Löwdin's method, and our own script averages over energy, so counts and shares are approximate.", "A shell's centre is the mean energy of the middle 80% of its filled states, over all its element's atoms, and its marks are the means around their 10% and 90% points. Its count includes its share of the bonds, so a formally empty shell has one too.", "Energies are from the valence-band top, and states are counted down to −12 eV. A shell may have gaps between its marks, so its centre is a mean and needn't be a level. Weight in a distant band can pull a mark far out, and the centre too.", "The shares of the highest filled and the lowest empty state are means over any states that are degenerate with them. Those within 0.3 eV can differ, since a flatter band nearby can outweigh that state.", "The rest of the states lies in shells that aren't named, such as most elements' outer s, or in no orbital, as between the atoms.", "The remaining notes are on the crystal's structure and ground state.", "In a crystal of molecules, the gap in r²SCAN+rVV10 was typically 35 to 45% narrower than by G₀W₀ in our tests."], "caution": "Some of these results are doubtful; see the notes after them.", "values": {"filled_shells": {"C 2p": {"electrons_per_atom": 2.8, "centre_eV": -5.23, "lower_mark_eV": -10.2, "upper_mark_eV": -1.1}, "H 1s": {"electrons_per_atom": 0.5, "centre_eV": -7.28, "lower_mark_eV": -10.4, "upper_mark_eV": -4.0}, "O 2p": {"electrons_per_atom": 4.9, "centre_eV": -3.8, "lower_mark_eV": -7.7, "upper_mark_eV": -1.7}, "N 2p": {"electrons_per_atom": 4.0, "centre_eV": -6.99, "lower_mark_eV": -10.0, "upper_mark_eV": -1.7}, "S 3p": {"electrons_per_atom": 1.5, "centre_eV": -7.34, "lower_mark_eV": -10.8, "upper_mark_eV": -4.8}}, "shares_within_0.3_eV_of_the_valence_band_top_percent": {"C 2p": 56, "N 2p": 33, "O 2p": 7, "H 1s": 1, "the rest": 2}, "shares_within_0.3_eV_of_the_conduction_band_bottom_percent": {"C 2p": 86, "N 2p": 3, "O 2p": 2, "S 3p": 1, "H 1s": 1, "the rest": 7}, "shares_of_the_highest_filled_state_percent": {"C 2p": 56, "N 2p": 34, "O 2p": 7, "H 1s": 1, "the rest": 3}, "shares_of_the_lowest_empty_state_percent": {"C 2p": 89, "N 2p": 1, "O 2p": 1, "H 1s": 1, "S 3p": 1, "the rest": 7}}, "structure": {"cell": {"a": 5.355, "b": 8.466, "c": 16.184, "beta": 93.95}, "sites": [["C", "4e", 0.0477, 0.1824, 0.401], ["C", "4e", 0.0991, 0.675, 0.4564], ["C", "4e", 0.1199, 0.2354, 0.5459], ["C", "4e", 0.1732, 0.7278, 0.6036], ["C", "4e", 0.1928, 0.1636, 0.4743], ["C", "4e", 0.2423, 0.6575, 0.5298], ["H", "4e", 0.0101, 0.0112, 0.3088], ["H", "4e", 0.1604, 0.6209, 0.4005], ["H", "4e", 0.1336, 0.1865, 0.2776], ["H", "4e", 0.2624, 0.7474, 0.7291], ["H", "4e", 0.3021, 0.0572, 0.3373], ["H", "4e", 0.3614, 0.0929, 0.4753], ["H", "4e", 0.4135, 0.5891, 0.5323], ["H", "4e", 0.4223, 0.6096, 0.6793], ["O", "4e", 0.1304, 0.1724, 0.703], ["O", "4e", 0.4231, 0.1323, 0.1598], ["O", "4e", 0.4825, 0.0893, 0.6259], ["N", "4e", 0.1263, 0.1062, 0.3263], ["N", "4e", 0.3258, 0.7125, 0.6747], ["S", "4e", 0.306, 0.216, 0.6391]], "relaxed_in": "r²SCAN+rVV10", "starting_structure": "a measured one from the Crystallography Open Database"}, "ground_state": {"method": "r²SCAN+rVV10", "program": "our DFT code", "energy_above_hull_meV_per_atom": 170, "magnetic_order": "none"}, "notes_on_the_results": {"notes": ["What a shell has below the lowest energy that is counted, as in the 2s bands of N, O and F, is left out, so its count can be short. That limit may run through a band here, so the marks and centres of C 2p, H 1s and S 3p may depend on it."]}, "run_times": {"this_property": ["Our DFT code, r²SCAN+rVV10 single point with density of states (80 atoms, 45 k-points, 308-point k-mesh for the density of states): 3.1 min on 16 vCPUs (Intel Xeon)."]}}